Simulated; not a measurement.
{"formula": "GaAl3P4", "space_group": "P-43m", "property": "dielectric response", "method": {"name": "r²SCAN perturbation theory, at 0 K", "program": "dft", "known_error": "In our tests against measurements, in r²SCAN, electronic permittivities of main-group and closed-shell compounds were typically 4% too high (65 crystals), and static ones under 20 were 4% off (85, mostly measured at room temperature)."}, "notes": ["The indices and the reflectance, at normal incidence, hold well below the gap and above the vibrations, and the polarisability is by Clausius and Mossotti's relation.", "Tensors have x along a and y in the plane of a and b, and a Born tensor is that of the atom at its site's listed position, with a row for each direction of the field.", "The listed frequencies are harmonic, at Γ and transverse, with each degenerate set given once. Stability away from Γ wasn't calculated.", "The static permittivity is for a cell that keeps its shape, so it leaves out any part from a piezoelectric strain.", "The remaining notes are on the crystal's structure and ground state.", "The gap in r²SCAN is typically 20 to 30% too narrow, by our tests."], "caution": "Some of these results are doubtful; see the notes after them.", "structure": {"cell": {"a": 5.474}, "sites": [["Ga", "1a", 0, 0, 0], ["Al", "3c", 0, 0.5, 0.5], ["P", "4e", 0.2502, 0.2502, 0.2502]], "relaxed_in": "r²SCAN", "starting_structure": "an ordered model of a disordered alloy, made by putting other elements into a structure from the Materials Project or the Crystallography Open Database and relaxing it with the learned potential PET-OMat"}, "values": {"static_permittivity": 9.99, "electronic_permittivity": 7.83, "ionic_permittivity": 2.16, "refractive_index": 2.8, "principal_refractive_indices": [2.798, 2.798, 2.798], "birefringence": 0.0, "reflectance_below_the_gap": 0.224, "electronic_polarisability_Å3_per_formula_unit": 27.2, "static_permittivity_tensor": [[9.99, 0, 0], [0, 9.99, 0], [0, 0, 9.99]], "electronic_permittivity_tensor": [[7.83, 0, 0], [0, 7.83, 0], [0, 0, 7.83]], "born_charges_e": [{"site": "Ga", "mean": 2.25}, {"site": "Al", "mean": 2.22, "tensor": [[2.09, 0, 0], [0, 2.29, 0], [0, 0, 2.29]]}, {"site": "P", "mean": -2.23, "tensor": [[-2.23, -0.03, -0.03], [-0.03, -2.23, -0.03], [-0.03, -0.03, -2.23]]}], "infrared_active_frequencies_cm-1": [127, 323, 417, 439], "permittivity_that_each_adds": [0.04, 0.34, 0.02, 1.76], "other_optical_frequencies_cm-1": [157, 355, 366, 415], "highest_polar_longitudinal_frequency_cm-1": 488}, "ground_state": {"method": "r²SCAN", "program": "dft", "energy_above_hull_meV_per_atom": 3, "magnetic_order": "none"}, "notes_on_the_results": {"notes": ["The k-mesh may be coarse for the vibrations. It wasn't refined further, since a small error in their forces would change the static permittivity by under 4%.", "Of the 2.16 that the ions add to the mean permittivity, 1.76 comes from the vibration at 439 cm⁻¹ (kinetic energy 55% Al and 45% P) and 0.34 from that at 323 cm⁻¹ (55% P, 32% Ga and 13% Al). The polar vibrations' mean frequency, weighted by what each adds and taken over inverse squares, is 412 cm⁻¹. That leaves out those under 323 cm⁻¹, which together add only 0.04.", "The lowest optical vibration's kinetic energy is 43% Ga, 32% P and 26% Al, and the highest one's 55% Al and 45% P."]}, "run_times": {"this_property": ["r²SCAN DFPT Γ-point phonons, permittivity and Born charges with their ground state (8 atoms, 5×5×5 k-mesh, 5×5×5 k-mesh for the density and further k-points of its own for the field's response): 39 s on 4 vCPUs (Intel Xeon 6975P-C)."]}}